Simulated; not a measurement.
{"formula": "Co2(AsO4)Cl", "space_group": "P2_1/m", "property": "lattice thermal conductivity", "of": {"temperature_K": 300}, "method": {"name": "the phonons' Boltzmann equation with three-phonon, four-phonon and isotope scattering but none by spins, and wave-like tunnelling between branches, on forces from r²SCAN+U", "program": "The DFT code, phono3py 4.13 and FourPhonon 1.3, with our own scripts for the force constants", "known_error": "In our test of r²SCAN near 300 K on 44 crystals that are bonded in three dimensions, it lay typically 13% above single crystals' measured values and 50% above polycrystals', and one in ten was off by a factor of 2. None of those was a metal or a magnet, or held hydrogen."}, "notes": ["The conductivity is a mean over directions, for the perfect lattice as it is at 0 K, whether or not that survives to this temperature.", "The force constants were fitted to the forces in 46 randomly displaced supercells, with Born charges found by perturbation theory with PBEsol+U, on the crystal as relaxed in that, with a U of 3.32 eV on Co.", "The forces are those of the antiferromagnetic state that was calculated, at 0 K. Heat that the spins carry is left out, and so is their scattering of phonons. That scattering would lower the lattice's part, above all where the spins are disordered. In our test at 300 K, MnF₂, MnO and MnTe, and NiO and Fe₂O₃ with a U, came out at 0.7 to 1.4 times their measured conductivities, but Cr₂O₃ at 3.4 times.", "The strongest bonds set the cubic forces' share, which says little of a loosely held atom.", "The carriers' medians are weighted by the heat that each mode carries, and that of the free path needn't be the product of the other two. These medians follow whichever modes still carry the heat, so more scattering can raise them.", "Branches are counted from the lowest at each wavevector.", "The phonons' mesh has 441 wavevectors, and a listed mode's share of the heat is that of all its equivalent wavevectors together. The modes nearest Γ also stand for the longer waves that the mesh misses, so their shares, and those of the lowest frequencies, depend on the mesh.", "Tunnelling between branches is in the conductivity, and is left out of the shares of the heat and of the medians.", "An element's sites are numbered in the order in which the structure lists them.", "The heat capacity and the diffusivity too are the vibrations' alone.", "Wavevectors q are in the reciprocal axes of the conventional cell.", "The remaining notes are on the crystal's structure and ground state.", "In our tests on oxides, the gap in r²SCAN with a U missed measured ones by 0.5 eV on average, and was about as often too wide as too narrow.", "r²SCAN+U can choose the wrong magnetic order, or give one to a crystal that really has none."], "structure": {"cell": {"a": 4.979, "b": 6.672, "c": 6.791, "beta": 90.77}, "sites": [["Co", "2a", 0, 0, 0], ["Co", "2e", 0.3485, 0.25, 0.2649], ["As", "2e", 0.4928, 0.25, 0.7622], ["O", "2e", 0.2451, 0.25, 0.9396], ["O", "2e", 0.33, 0.25, 0.5494], ["O", "4f", 0.3079, 0.5468, 0.1989], ["Cl", "2e", 0.8352, 0.25, 0.2424]], "relaxed_in": "r²SCAN+U (U = 2.3 eV on Co)", "starting_structure": "a measured one from the Crystallography Open Database"}, "values": {"conductivity_W_per_m_K": 4.1, "conductivity_by_axis_W_per_m_K": {"a": 4.6, "b": 4.9, "c": 2.8}, "principal_conductivities_W_per_m_K": [2.6, 4.8, 4.9], "isotopically_pure_conductivity_W_per_m_K": 4.1, "conductivity_in_100_nm_grains_W_per_m_K": 2.7, "conductivity_by_axis_within_one_100_nm_grain_W_per_m_K": {"a": 3.1, "b": 3.3, "c": 1.7}, "frequency_below_which_heat_is_carried_in_100_nm_grains_cm-1": {"50%": 67, "90%": 183}, "percent_of_heat_by_the_lowest_three_branches_in_100_nm_grains": 71, "lattice_thermal_diffusivity_mm2_per_s": 1.8, "isochoric_heat_capacity_MJ_per_m3_K": 2.3, "heat_carriers": {"median_free_path_nm": 38, "median_speed_km_per_s": 2.7, "median_lifetime_ps": 10, "percent_of_heat_capacity_that_carries_half_the_heat": 0.53}, "frequency_below_which_heat_is_carried_cm-1": {"50%": 55, "90%": 150}, "percent_of_heat_by_frequency_cm-1": {"0 to 25": 18, "25 to 50": 27, "50 to 75": 26, "75 to 100": 10, "100 to 125": 4, "125 to 150": 4, "150 to 175": 3, "175 to 200": 2, "200 to 225": 1, "over 225": 4}, "percent_of_heat_by_branch": {"1": 29, "2": 29, "3": 23, "4": 2, "5": 1, "6": 1, "7 to 48": 14}, "modes_that_carry_the_most_heat": [{"branch": 1, "at": "q = (0, 0, 1/7)", "equivalent_wavevectors": 2, "frequency_cm-1": 17, "speed_km_per_s": 2.4, "lifetime_ps": 200, "percent_of_heat": 4.3}, {"branch": 3, "at": "q = (0, 1/7, 1/7)", "equivalent_wavevectors": 4, "frequency_cm-1": 56, "speed_km_per_s": 5.3, "lifetime_ps": 18, "percent_of_heat": 3.5}, {"branch": 1, "at": "q = (0, 1/7, 0)", "equivalent_wavevectors": 2, "frequency_cm-1": 17, "speed_km_per_s": 2.5, "lifetime_ps": 140, "percent_of_heat": 3.4}, {"branch": 2, "at": "q = (0, 1/7, 0)", "equivalent_wavevectors": 2, "frequency_cm-1": 24, "speed_km_per_s": 3.3, "lifetime_ps": 64, "percent_of_heat": 2.8}, {"branch": 2, "at": "q = (1/9, 0, 0)", "equivalent_wavevectors": 2, "frequency_cm-1": 23, "speed_km_per_s": 3.1, "lifetime_ps": 67, "percent_of_heat": 2.8}, {"branch": 3, "at": "q = (0, 1/7, 0)", "equivalent_wavevectors": 2, "frequency_cm-1": 45, "speed_km_per_s": 6.0, "lifetime_ps": 19, "percent_of_heat": 2.7}, {"branch": 1, "at": "q = (1/9, 0, 0)", "equivalent_wavevectors": 2, "frequency_cm-1": 20, "speed_km_per_s": 2.9, "lifetime_ps": 76, "percent_of_heat": 2.6}, {"branch": 1, "at": "q = (1/9, 1/7, 0)", "equivalent_wavevectors": 4, "frequency_cm-1": 27, "speed_km_per_s": 2.8, "lifetime_ps": 48, "percent_of_heat": 2.6}], "heat_capacity_weighted_anharmonic_linewidth_percent_of_frequency": 2.6, "cubic_forces_at_classical_thermal_displacements_percent_of_harmonic": 17, "four_phonon_percent_of_heat_carrying_phonons_scattering": 12, "tunnelling_percent_of_conductivity": 8}, "ground_state": {"method": "r²SCAN+U", "program": "dft", "energy_above_hull_meV_per_atom": 0, "magnetic_order": "antiferromagnetic"}, "notes_on_the_results": {"notes": ["The direction of the lowest principal value lies 16° from c.", "The conductivity would be 13% higher without four-phonon scattering, and unchanged in the relaxation-time approximation.", "Our own correction for the longest sound waves, which phono3py's mesh samples poorly, gives 16% of the conductivity.", "The grains' walls are taken to scatter every phonon. The conductivity in grains includes 0.32 W/(m K) of tunnelling, which was calculated again with the walls' scattering added to the modes' widths. The values by axis within one grain include tunnelling.", "Tunnelling isn't calculated again for the mean values without four-phonon scattering and with one isotope of each element, but is held at 0.32 W/(m K).", "By the fitted force constants, the lowest optical mode at Γ is 102 cm⁻¹, with 63% of its kinetic energy on Co (63% on Co2) and 21% on O (13% on O2); and the lowest mode of the waves that double the cell, at q = (0, 0, 1/2), is 42 cm⁻¹, moving the atoms mostly along b, with 43% of its kinetic energy on Co (24% on Co1 and 19% on Co2), 24% on As, 19% on O (10% on O3) and 14% on Cl. A mode can be low because its atoms are heavy, so these shares needn't show which atom is held most loosely.", "A separate calculation of its harmonic spectrum, by frozen waves, found no imaginary mode at its own wavevectors."]}, "run_times": {"this_property": ["Drawing of randomly displaced supercells: 4 s on 4 vCPUs (AMD EPYC).", "r²SCAN+U single point, 50 runs (spin-polarised): from 64 s (96 atoms, 4 k-points) to 10 min (128 atoms, 4 k-points) on 16 vCPUs, summing to 2.8 h.", "PBEsol+U single point, 2 runs (32 atoms, 24 k-points, spin-polarised): 33 to 50 s each on 4 vCPUs (AMD EPYC).", "PBEsol+U single point (32 atoms, 90 k-points, spin-polarised): 23 s on 16 vCPUs (AMD EPYC).", "PBEsol+U search for the lowest filling of the orbitals (32 atoms, 8 k-points, spin-polarised, light settings): 2.9 min on 4 vCPUs (AMD EPYC).", "PBEsol+U relaxation (32 atoms, 24 k-points, spin-polarised, 6 steps): 23 s on 16 vCPUs (AMD EPYC).", "PBEsol+U single point with band energies, 3 runs (32 atoms, 90 k-points, spin-polarised): from 23 s (bands at 9 k-points) to 54 s (bands at 76 k-points) on 16 vCPUs (AMD EPYC), summing to 1.8 min.", "PBEsol+U DFPT permittivity and Born charges with their ground state (32 atoms, 36 k-points, 96-point k-mesh for the field's response in a reduced basis, spin-polarised): 11 min on 16 vCPUs (AMD EPYC).", "phono3py and FourPhonon, phonon Boltzmann transport with three-phonon scattering and randomly sampled four-phonon processes, after a fit of force constants to given forces (16 atoms, 441 three-phonon q-points): 7.1 min on 16 vCPUs (AMD EPYC).", "Together these used 50 vCPU-hours."]}}